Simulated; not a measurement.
{"formula": "V6O5F19", "space_group": "P1", "property": "refractive index and optical absorption", "method": {"name": "r²SCAN+U+rVV10 by independent particles, moved to HSE06's gap, without excitons, local fields, phonons or spin–orbit coupling", "program": "dft", "known_error": "We have no test on magnets, and in our tests on 54 other crystals with direct gaps over 1.2 eV, it missed the refractive index measured below the gap by 3% on average."}, "notes": ["In a magnet one shift for all transitions is crude, and those within an ion's own shell, which colour many such crystals, are missing. Local fields would lower the index and the absorption most for light polarised perpendicular to its layers. In our tests on four layered semiconductors, that index less the one within the layers was 0.2 to 0.6 too high, so a large birefringence may be half the real one, and a small one many times too small or of the wrong sign.", "The onsets share the error of HSE06's gap. In our tests on seven magnetic oxides of Ti or V, HSE06's gap was 0.9 to 2.2 eV wider than the measured one.", "The remaining notes are on the crystal's structure and ground state.", "In our tests on five chlorides and bromides, the gap in r²SCAN with a U was up to 1.5 eV too narrow. We have tested no fluoride, whose gap may be several eV too narrow.", "r²SCAN+U+rVV10 can choose the wrong magnetic order, or give one to a crystal that really has none.", "A U can give moments to a compound with one d electron that really has none, as it does the metal SrVO₃, and VO₂, whose ions really pair."], "caution": "Some of these results are doubtful; see the notes after them.", "structure": {"cell": {"a": 5.476, "b": 5.475, "c": 12.203, "alpha": 77.06, "beta": 89.72, "gamma": 88.84}, "sites": [["V", "1a", 0, 0, 0], ["V", "1a", 0.0226, 0.6409, 0.6669], ["V", "1a", 0.4746, 0.9089, 0.3331], ["V", "1a", 0.5258, 0.5257, 1.0001], ["V", "1a", 0.5736, 0.1447, 0.6666], ["V", "1a", 0.9718, 0.3576, 0.3334], ["O", "1a", 0.2637, 0.116, 0.3329], ["O", "1a", 0.7813, 0.9347, 0.6657], ["O", "1a", 0.7646, 0.1562, 0.334], ["O", "1a", 0.8211, 0.4341, 0.667], ["O", "1a", 0.7952, 0.7983, -0.0009], ["F", "1a", 0.0487, 0.656, 0.8072], ["F", "1a", 0.0524, -0.0194, 0.1419], ["F", "1a", 0.0577, 0.3152, 0.4735], ["F", "1a", 0.2978, 0.2947, 1.0012], ["F", "1a", 0.3039, -0.023, 0.6664], ["F", "1a", 0.3079, 0.6389, 0.3326], ["F", "1a", 0.3012, 0.4715, 0.6677], ["F", "1a", 0.2781, 0.7881, 0.9998], ["F", "1a", 0.555, 0.1564, 0.8077], ["F", "1a", 0.5544, 0.4891, 0.1441], ["F", "1a", 0.5567, 0.8199, 0.4741], ["F", "1a", 0.5536, 0.3012, 0.5262], ["F", "1a", 0.5521, 0.6288, 0.8559], ["F", "1a", 0.5598, 0.9613, 0.1924], ["F", "1a", 0.7897, 0.282, 0.0005], ["F", "1a", 0.8032, 0.6366, 0.3338], ["F", "1a", 1.0515, 0.7929, 0.5263], ["F", "1a", 1.0546, 0.1265, 0.8586], ["F", "1a", 1.0544, 0.4546, 0.1927]], "relaxed_in": "r²SCAN+U+rVV10 (U = 1 eV on V)", "starting_structure": "a calculated one from the Materials Project"}, "values": {"refractive_index_at_long_wavelengths": 1.84, "electronic_permittivity": 3.4, "refractive_index_at_589_nm": 1.89, "refractive_index_at_589_nm_by_polarisation": {"at 45° from b": 1.84, "perpendicular to the ab plane": 1.9, "at 44° from a": 1.93}, "birefringence_at_long_wavelengths": 0.081, "birefringence_at_589_nm": 0.09, "abbe_number": 27, "onset_of_direct_absorption_at_1_per_μm_eV": 4.03, "onset_above_band_gap_eV": 0.46, "onset_of_direct_absorption_at_10_per_μm_eV": 4.1, "direct_absorption_at_589_nm_per_μm": 0, "efficiency_of_an_ideal_solar_cell_0.5_μm_thick_by_direct_absorption_percent": 0.1}, "ground_state": {"method": "r²SCAN+U+rVV10", "program": "dft", "energy_above_hull_meV_per_atom": 15, "magnetic_order": "antiferromagnetic"}, "notes_on_the_results": {"notes": ["Every transition is moved up by 1.76 eV, which makes the least direct gap 3.58 eV, as in HSE06. That is also its band gap, to within 0.02 eV.", "The transition across r²SCAN+U+rVV10's least direct gap is forbidden or nearly so: its Kane energy 2|p|²/m is under 0.01 eV. The first transition at that point whose mean Kane energy is 1 eV or more lies 2.48 eV higher.", "Direct absorption that is under 1 per μm, but can still matter in a thick piece, begins at the least direct gap of 3.58 eV.", "Some polarisation reaches 1 per μm at 4.01 eV, but from 4.38 to 4.70 eV none does, and only at 5.39 eV do they all. The first polarisation lies at 41° from a and the last at 35° from a, 19° apart. In between, the strongest absorption falls back to 0.00 per μm, at 4.64 eV.", "Up to 11 eV, the mean ε₂, smoothed by 0.1 eV, has peaks of 0.74 at 4.2 eV, 1.8 at 5.7 eV, 8.6 at 6.7 eV and 3.6 at 10.4 eV.", "A weaker band lies below the main absorption, and the onset at 1 per μm may be either's.", "The remaining notes are on the crystal's structure and ground state.", "The crystal's relaxation moved far from the starting structure."]}, "run_times": {"this_property": ["HSE06 single point with band energies (60 atoms, 12 k-points, bands at 6 k-points, spin-polarised): 4.0 min on 32 vCPUs (Intel Xeon).", "r²SCAN+U+rVV10 single point with independent-particle optics (60 atoms, 64 k-points, 462 bands, k·p interpolation between the k-points, spin-polarised): 15 min on 16 vCPUs (Intel Xeon).", "r²SCAN+U+rVV10 single point with independent-particle optics (60 atoms, 64 k-points, 1 k-point for the optics, 141 empty bands, spin-polarised): 20 min on 16 vCPUs (Intel Xeon).", "Together these used 11 vCPU-hours."]}}